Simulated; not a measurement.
{"step": "CH3NH* → CH3N* + H*", "face": "δ-Ni₂Si(100)", "about": "Part of a network of reactions for the thermal atomic layer deposition of Ni2Si on itself. The slab was cut from the crystal at rev-vdW-DF2's lattice (a = 5.016, b = 3.715, c = 7.040 Å), and is 6.9 Å thick, with its lowest 44% of atoms held and Ni outermost. In rev-vdW-DF2 it had the lowest surface energy, by only 1 to 3%, of 57 endings of 9 low-index faces that aren't polar, each in its smallest cell, at chemical potentials midway between those of the film's equilibria with its two neighbouring solids. In rev-vdW-DF2's tests of this slab with Cl, CO and an adatom, a finer k-mesh than the energies' moved an energy of adsorption by up to 0.007 eV (0.5%), a wider cell (where the site was the same) by 0.009 eV (0.7%), and more held layers by 0.07 eV (5.0%), where the percentages are of those energies' mean size. The film is taken to be this form of the crystal, though it may grow in another, or be amorphous.", "method": "Plane-wave PAW DFT in our DFT code. rev-vdW-DF2 made the structures and vibrations, from starts that learned potentials proposed, and r²SCAN+rVV10, optB88-vdW and RPBE are single points on those structures. optB88-vdW is close kin to rev-vdW-DF2, so their agreement shows little, and RPBE has no dispersion, so it binds large fragments too weakly. A star marks what is adsorbed. Each fragment is alone in its cell on a clean face, where a film that grows is crowded and rough. Energies are electronic, with no zero-point energy unless they say so. The slab is Ni48Si24, with its lowest 32 atoms held, in a cell of 1.05 nm² by 22.5 Å, with a dipole correction. Its k-mesh is 2×2 shifted for structures and 3×3 for energies, which are extrapolated from a Gaussian smearing of 0.2 eV. Each energy had a search for lower electronic states. rev-vdW-DF2's also tested for a magnet, and the other methods have spin only where it found one. Wavenumbers are with the slab held still, so by the reduced mass the stretch of a bond to one of its atoms is too low, by up to about half where that atom is much the lighter. Reactants and products are each at their lowest found, and apart, from runs that aren't among those timed here. Atoms count as bonded within 1.22 times the sum of their covalent radii plus 0.1 Å, and hollows of different stacking aren't told apart.", "search": "The learned potential PET-MAD began 18 scans and 40 guesses with the bonds half made, and refined the lowest, which it also tried at 24 other places. Another learned potential climbed from 32 copies of the lowest tops. DFT tried 4 of the lowest paths, and a lower one may exist. Moves between sites and conformers are taken to be faster than the step. One calculator jumped between all these structures, which is the likely cause of any warning on its trajectory's energy.", "known_errors": ["Against 15 barriers of small molecules on Ru, Rh, Ir and NiAl, derived from measurements (three are those of functionals that match molecular beams, one of them RPBE), the mean absolute error was 0.41 eV (46% of the mean size) in rev-vdW-DF2, 0.50 (55%) in r²SCAN+rVV10, 0.35 (39%) in optB88-vdW and 0.16 (18%) in RPBE. On average rev-vdW-DF2 put the 7 from the gas 0.56 eV (77%) too low, the 5 splittings on the surface 0.29 eV (31%) too low and the 3 recombinations 0.28 eV (22%) too high. In rev-vdW-DF2, 29 differences between them of over 0.2 eV (0.87 on average) were 58% off, and 86% had the right sign. So rev-vdW-DF2 missed our pass mark (0.2 eV and 25%, with differences under 50% off and 85% right in sign). RPBE met it. Trends between faces are barely tested. No measured case had a halogen, a precursor or a large ligand, or was on Mo or a silicide.", "A random 162 steps were searched again on PET-MAD alone, about three times as hard and from another seed. In rev-vdW-DF2 its top was over 0.1 eV lower (about 14% of a typical barrier) in 24, and that much higher in 11. Only 10 of the lower ones were converged saddles that lead to the products, and those were at most 0.5 eV lower.", "As a test of the program alone, VASP made r²SCAN+rVV10 single points on the same structures for 1099 steps of smaller fragments without spin. Its barriers differed from our DFT code's by a mean 0.004 eV (0.6% of their mean size), and by at most 0.03."], "outcome": "The top is a saddle that was converged on DFT's forces, with a negative curvature along its mode. DFT relaxations from its two sides gave the structures before and after it. Those could stop at 0.05 eV/Å, so either may be a shelf and no true minimum.", "top_above_the_reactants_eV": {"rev-vdW-DF2": 1.44, "r²SCAN+rVV10": 1.52, "optB88-vdW": 1.48, "RPBE": 1.56, "range": "0.12 eV, 8% of their mean size (0.08 eV without RPBE)"}, "reaction_energy_eV": {"rev-vdW-DF2": 0.5, "r²SCAN+rVV10": 0.53, "optB88-vdW": 0.52, "RPBE": 0.51, "range": "0.03 eV, 6% of their mean size (0.03 eV without RPBE)", "signs": "agree"}, "rates": {"about": "By transition-state theory, at kT/h over the highest in free energy of the top and the two sides, with no tunnelling, diffusion or count of equivalent paths. Where two fragments meet, a constant is per site, and is to be multiplied by both coverages. The adsorbate's atoms vibrate harmonically on a rigid slab, with imaginary modes and those under 50 cm⁻¹ raised to that, which understates the entropy of what is loosely bound.", "°C": [200, 300, 400], "forward": {"rev-vdW-DF2_zero_point_change_to_the_top_eV": -0.18, "rev-vdW-DF2_prefactor_over_the_top_at_300_°C_per_s": "7.6e+12", "log10_rate_constant_per_s": {"rev-vdW-DF2": [-0.6, 1.8, 3.5], "r²SCAN+rVV10": [-1.5, 1.1, 2.9], "optB88-vdW": [-1.0, 1.5, 3.2], "RPBE": [-1.9, 0.8, 2.6], "range": [1.3, 1.0, 0.9], "range_without_RPBE": [0.9, 0.7, 0.6]}}, "backward": {"rev-vdW-DF2_zero_point_change_to_the_top_eV": -0.02, "rev-vdW-DF2_prefactor_over_the_top_at_300_°C_per_s": "6.6e+12", "log10_rate_constant_per_s": {"rev-vdW-DF2": [2.9, 4.7, 5.9], "r²SCAN+rVV10": [2.4, 4.3, 5.6], "optB88-vdW": [2.8, 4.6, 5.8], "RPBE": [1.8, 3.8, 5.2], "range": [1.1, 0.9, 0.7], "range_without_RPBE": [0.5, 0.4, 0.3]}}}, "in_rev-vdW-DF2": {"apart": {"CH3NH*": "N to 1 Ni and 1 Si", "CH3N*": "N to 2 Ni and 1 Si", "H*": "H to 2 Ni"}, "along_the_path": {"before": {"eV_against_the_top_on_the_structures_mesh": -0.74, "parting_N5–H6_Å": 1.03, "bonded": "N to 1 Ni and 1 Si"}, "top": {"eV_against_the_top_on_the_structures_mesh": 0.0, "parting_N5–H6_Å": 1.49, "bonded": "N to 2 Ni and 1 Si; H to 1 Ni"}, "after": {"eV_against_the_top_on_the_structures_mesh": -0.83, "parting_N5–H6_Å": 2.97, "bonded": "N to 2 Ni and 1 Si; H to 1 Ni and 1 Si"}}, "at_the_top": {"bonds_to_the_slab_Å": {"N5–Si(s)": [1.81], "N5–Ni(s)": [1.97, 1.98], "H6–Ni(s)": [1.51]}, "own_bonds_Å": {"C1–H2": 1.1, "C1–H3": 1.1, "C1–H4": 1.1, "C1–N5": 1.47}, "bader_charge_e": -0.85, "bader_charges_e": {"C1": 0.33, "H2": 0.02, "H3": 0.02, "H4": 0.03, "N5": -1.31, "H6": 0.05}, "work_function_eV": {"clean": 4.95, "with_it": 4.53}, "d_band_centre_of_the_bonded_atoms_when_clean_eV": -1.48, "largest_move_of_a_slab_atom_Å": 0.26, "wavenumbers_cm-1": "988i 119 165 213 320 372 418 536 1032 1091 1117 1390 1422 1437 1870 2919 2987 3009", "structure_Å": "C1 0.00 0.00 2.18; H2 -0.89 -0.04 2.83; H3 0.85 -0.47 2.69; H4 0.24 1.05 1.98; N5 -0.27 -0.67 0.90; H6 -0.76 -1.94 1.50; Si(s) -1.21 -0.04 -0.52; Ni(s) 1.11 -0.58 -0.51; Ni(s) -0.53 -2.45 0.10"}}, "run_times": ["a search for a fragment's poses with the learned potential PET-MAD (78 atoms): 201 s on 16 vCPUs (AMD EPYC).", "a search for a step's saddles with the learned potential PET-MAD (78 atoms): 431 s on 16 vCPUs (AMD EPYC).", "rev-vdW-DF2 search for a saddle and its ends in our DFT code, with the learned potential PET-MAD choosing the steps, 2 runs (78 atoms): 338 to 835 s each on 16 vCPUs (AMD EPYC, Intel Xeon).", "rev-vdW-DF2 relaxation of a slab in our DFT code (72 atoms): 23 s on 16 vCPUs (AMD EPYC).", "rev-vdW-DF2 single point on a slab in our DFT code, with a search for lower electronic states, 3 runs (72 to 78 atoms): 21 to 812 s each on 16 vCPUs (AMD EPYC, Intel Xeon).", "r²SCAN+rVV10 single point on a slab in our DFT code, with a search for lower electronic states, 2 runs (72 to 78 atoms): 89 to 612 s each on 16 vCPUs (AMD EPYC, Intel Xeon).", "optB88-vdW single point on a slab in our DFT code, with a search for lower electronic states, 2 runs (72 to 78 atoms): 32 to 137 s each on 16 vCPUs (AMD EPYC, Intel Xeon).", "RPBE single point on a slab in our DFT code, with a search for lower electronic states, 2 runs (72 to 78 atoms): 26 to 33 s each on 16 vCPUs (AMD EPYC).", "searches for saddles and their ends with a learned potential, and not DFT (78 atoms): 20 s on one shared H100.", "rev-vdW-DF2 force constants of an adsorbate by finite differences in our DFT code (78 atoms): 1,365 s on 16 vCPUs (Intel Xeon)."]}